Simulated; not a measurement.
{"material": "amorphous SiO₂/largely crystalline HfO₂ with an oxide layer of 50% V and 50% Y", "family": "dipole layers between amorphous silica and largely crystalline hafnia", "design": {"dopant": "V", "codopant": "Y", "share": 50}, "added_cations_1e14_per_cm2": {"V": 3.63, "Y": 3.63}, "method": "Learned potentials made this structure. NEP89 quenched the two films, and PET-MAD relaxed them, and then, with every mass set to 25 u, melted the middle of the stack at 5000 K, held it at 3200 K for 4.5 ps, cooled it to 1400 K in 9 ps and then to 100 K, and relaxed it. r²SCAN at 500 eV (PAW, Γ point, dipole correction) then relaxed it for up to 12 steps, towards 0.12 eV/Å. Atoms tagged 0 stayed where the potentials put them, and those tagged 2 moved as one body. The undoped stacks' and crystalline oxides' values were calculated beforehand in the DFT code, with the same PAW files. A threshold shift is the vacuum step of a blank, which is the same stack with a layer of HfO₂, less this stack's.", "check_against_measurements": "This method missed its check: for six elements, differences between mean shifts were 0.32 V off, where 0.25 was allowed and predicting no change gives 0.44. That supports a large change's direction, and not its size. The other quantities are unchecked. No measured shift was compared for V. Measured with Y alone, in other stacks: −0.14 V for 0.1 nm of its oxide, and −0.22 V for 0.7 nm (Zheng et al., IEEE Transactions on Electron Devices, 2022).", "limits": "There is no silicon channel, gate metal or fixed charge, and the layer was put at the interface by hand. The potentials have no explicit long-range electrostatics. PET-MAD's energies favour large dipoles more than r²SCAN's do, so it probably exaggerates differences between layers. The slab's free faces can set its gap. The melt's height is fixed by an assumed volume for each oxide, which the added thickness mostly repeats.", "note": "This is one small glass. Its step scatters from glass to glass by 0.6 to 1.2 V, depending on the layer, so only the mean of many is a prediction. A state's shares are as the DFT code divides it among the atoms, and another division would give other shares.", "zero_of_the_shifts": "The blank only adds HfO₂ to HfO₂, which should shift nothing, yet its vacuum step lies 0.26 ± 0.05 V from that of the stack with no layer, for an unknown cause. So the zero of these shifts is unsure by about that much, and those from the blank were mostly more negative than the measured ones. This layer's mean shift is negative from the blank and positive from the stack with no layer, so the calculation doesn't show which way it moves a threshold.", "threshold_shift_of_all_cells_V": {"mean": -0.261, "standard_error": 0.068, "cells": 127, "mean_from_the_stack_with_no_layer": 0.007}, "r2SCAN": {"vacuum_step_hafnia_less_silica_eV": -1.644, "slab_gap_eV": 2.891, "highest_filled_state_shares": {"O": 0.94, "Si": 0.0, "Hf": 0.04, "V": 0.0, "Y": 0.01}, "lowest_empty_state_shares": {"O": 0.27, "Si": 0.01, "Hf": 0.02, "V": 0.69, "Y": 0.01}, "threshold_shift_V": -0.214, "largest_force_left_eV_per_angstrom": 0.086, "dopants": {"V": {"effective_coordination_number": 3.68, "oxygen_bond_angstrom": 1.706, "share_of_its_oxygens_on_Si": 0.12, "share_of_its_oxygens_on_Hf": 0.56}, "Y": {"effective_coordination_number": 5.34, "oxygen_bond_angstrom": 2.268, "share_of_its_oxygens_on_Si": 0.21, "share_of_its_oxygens_on_Hf": 0.68}}, "Si_O_Si_bridges": 45, "oxygens_on_one_Si": 7, "O_O_bonds": 0}, "structure_from_the_learned_potentials": {"cell_angstrom": [10.5, 10.5, 30.0], "elements": "O O Si O Si O O O O O Si Si O O O O O O O Si O O Si O O O O O Si O O O O Si O Si O Si O O Si O O O Si O O O Si O Si Si Si Si Si O O O O O O O O O Si Si Si Si O Si O Si Hf O O O Hf Hf O O O O O O Hf Hf O O O O O O O O O O O O O O O Hf Hf O O Hf Hf O O Hf Hf O O O Hf O O Hf Hf Hf O Hf O O O O O Hf O O Hf Hf O Hf O O O O Hf Hf O O Hf Hf O O V O O O O Y O O Y O O V O O V Y O Y O O O V", "tags": "000100110111100000111011001101010000010101100100101111111100111110000000112212212121222121111221222222112111122221221122112121122211211112121112111111111111111111111111", "positions_angstrom": [[3.497, 2.172, 6.438], [4.709, 10.22, 8.765], [0.591, 2.062, 8.8], [7.457, 2.553, 9.399], [2.102, 1.363, 6.448], [1.678, 7.81, 5.34], [0.754, 2.149, 10.404], [6.156, 5.528, 12.986], [9.574, 1.588, 8.456], [8.658, 1.188, 14.225], [7.1, 4.029, 9.876], [9.651, 5.264, 11.425], [6.122, 3.821, 11.15], [1.025, 2.388, 5.783], [9.637, 4.157, 6.531], [4.038, 8.484, 5.992], [7.383, 0.137, 8.407], [5.687, 0.768, 6.598], [4.868, 8.692, 10.556], [4.92, 6.606, 12.77], [10.285, 6.302, 10.391], [10.448, 8.305, 9.073], [4.654, 0.977, 9.762], [8.453, 4.654, 10.519], [1.365, 6.654, 7.721], [8.922, 6.267, 8.152], [8.229, 8.11, 10.273], [2.365, 7.803, 9.986], [2.509, 8.99, 6.098], [10.427, 2.056, 12.948], [2.26, 10.498, 5.573], [3.233, 0.923, 10.545], [4.19, 7.248, 8.369], [8.236, 1.189, 9.275], [9.948, 6.637, 5.805], [6.011, 10.142, 7.739], [7.526, 5.428, 6.111], [3.955, 7.48, 10.024], [5.747, 3.474, 6.513], [7.033, 9.63, 12.296], [4.978, 2.168, 7.052], [9.084, 6.201, 12.635], [0.377, 4.284, 11.882], [4.911, 2.234, 8.696], [9.001, 5.64, 6.66], [9.592, 9.173, 12.349], [5.216, 6.1, 6.473], [1.629, 1.094, 7.996], [0.961, 2.775, 11.873], [0.963, 3.523, 8.16], [5.386, 9.556, 11.834], [9.351, 7.209, 9.43], [6.518, 3.933, 12.745], [2.948, 0.81, 12.147], [8.38, 9.402, 11.315], [4.213, 6.376, 11.27], [5.219, 8.183, 12.91], [2.444, 2.389, 12.446], [6.573, 4.87, 8.566], [2.074, 9.091, 7.651], [8.15, 3.596, 12.995], [5.738, 0.573, 10.895], [8.648, 0.353, 10.611], [5.842, 2.788, 13.643], [9.195, 2.726, 13.909], [6.244, 4.941, 6.959], [4.938, 7.596, 7.001], [1.471, 7.997, 8.646], [6.199, 8.6, 7.273], [1.042, 6.544, 6.122], [1.518, 5.007, 5.838], [0.704, 3.779, 6.558], [1.026, 6.034, 19.167], [6.345, 5.174, 15.944], [6.252, 6.477, 22.845], [9.752, 3.954, 22.655], [5.708, 9.399, 17.185], [8.002, 5.362, 23.137], [7.998, 9.241, 24.591], [8.264, 3.028, 17.316], [6.252, 3.953, 22.653], [2.474, 7.505, 19.417], [2.752, 6.477, 22.846], [0.694, 5.891, 17.108], [4.501, 5.363, 23.137], [1.0, 0.114, 23.123], [8.005, 6.802, 24.657], [8.157, 5.081, 20.951], [9.751, 1.234, 22.837], [9.813, 3.598, 15.081], [6.15, 5.244, 19.209], [6.125, 10.466, 18.834], [2.867, 4.962, 19.0], [4.499, 9.242, 24.594], [4.502, 6.801, 24.66], [7.865, 8.014, 20.69], [6.249, 9.205, 22.641], [4.5, 3.988, 24.606], [9.752, 6.48, 22.835], [4.5, 1.546, 24.651], [9.752, 9.208, 22.639], [6.252, 7.952, 24.227], [4.393, 6.478, 19.314], [4.468, 10.389, 21.05], [2.752, 9.203, 22.64], [9.332, 4.541, 16.851], [9.71, 3.481, 20.562], [7.931, 10.466, 20.982], [7.881, 2.649, 20.148], [1.001, 5.362, 23.136], [9.752, 7.95, 24.222], [1.002, 3.988, 24.608], [1.001, 1.546, 24.653], [4.605, 2.718, 20.241], [2.752, 7.951, 24.228], [2.751, 1.229, 22.835], [1.259, 2.145, 17.796], [6.174, 9.261, 20.485], [9.752, 2.696, 24.235], [6.251, 2.695, 24.233], [6.701, 0.25, 16.187], [10.497, 10.429, 13.673], [8.0, 3.988, 24.609], [6.082, 7.825, 18.728], [2.75, 3.953, 22.652], [4.44, 5.206, 21.051], [0.911, 6.562, 13.946], [4.5, 0.113, 23.121], [0.997, 6.801, 24.657], [6.251, 1.229, 22.839], [7.782, 6.487, 19.445], [9.51, 9.349, 20.323], [8.001, 1.546, 24.655], [2.849, 9.245, 20.526], [0.932, 9.904, 20.996], [8.422, 6.237, 17.618], [0.984, 5.079, 20.993], [1.0, 9.241, 24.593], [2.96, 3.75, 20.576], [8.001, 0.116, 23.122], [1.212, 0.266, 15.317], [4.553, 7.925, 20.696], [6.243, 3.753, 20.563], [2.751, 2.695, 24.231], [9.952, 1.002, 19.424], [4.329, 0.088, 12.825], [9.837, 7.07, 13.988], [1.45, 8.462, 16.903], [1.264, 2.534, 20.482], [4.174, 6.26, 14.274], [9.91, 8.728, 14.809], [7.967, 1.146, 18.303], [3.887, 9.99, 16.69], [10.07, 7.426, 19.435], [9.698, 7.977, 17.023], [4.177, 6.539, 17.042], [10.043, 4.443, 18.894], [2.328, 9.615, 15.956], [2.74, 8.604, 14.732], [6.257, 7.894, 15.847], [1.173, 1.297, 19.142], [6.458, 0.813, 14.112], [8.854, 9.495, 18.317], [2.257, 6.635, 15.697], [9.193, 6.292, 15.303], [1.654, 10.437, 12.563], [2.437, 0.112, 19.046], [5.38, 6.418, 15.739]]}, "structure_after_r2SCAN": {"cell_angstrom": [10.5, 10.5, 30.0], "elements": "O O Si O Si O O O O O Si Si O O O O O O O Si O O Si O O O O O Si O O O O Si O Si O Si O O Si O O O Si O O O Si O Si Si Si Si Si O O O O O O O O O Si Si Si Si O Si O Si Hf O O O Hf Hf O O O O O O Hf Hf O O O O O O O O O O O O O O O Hf Hf O O Hf Hf O O Hf Hf O O O Hf O O Hf Hf Hf O Hf O O O O O Hf O O Hf Hf O Hf O O O O Hf Hf O O Hf Hf O O V O O O O Y O O Y O O V O O V Y O Y O O O V", "tags": "000100110111100000111011001101010000010101100100101111111100111110000000112212212121222121111221222222112111122221221122112121122211211112121112111111111111111111111111", "positions_angstrom": [[3.497, 2.172, 6.438], [4.709, 10.22, 8.765], [0.591, 2.062, 8.8], [7.386, 2.497, 9.455], [2.102, 1.363, 6.448], [1.678, 7.81, 5.34], [0.698, 2.184, 10.4], [5.985, 5.589, 12.995], [9.574, 1.588, 8.456], [8.467, 1.199, 14.085], [7.095, 4.015, 9.848], [9.592, 5.262, 11.36], [6.051, 3.966, 11.071], [1.025, 2.388, 5.783], [9.637, 4.157, 6.531], [4.038, 8.484, 5.992], [7.383, 0.137, 8.407], [5.687, 0.768, 6.598], [4.863, 8.657, 10.501], [4.715, 6.603, 12.708], [10.262, 6.312, 10.372], [10.448, 8.305, 9.073], [4.61, 0.984, 9.754], [8.517, 4.522, 10.416], [1.365, 6.654, 7.721], [8.922, 6.267, 8.152], [8.141, 8.092, 10.147], [2.348, 7.834, 9.987], [2.509, 8.99, 6.098], [10.268, 2.085, 12.874], [2.26, 10.498, 5.573], [3.161, 0.952, 10.49], [4.19, 7.248, 8.369], [8.236, 1.189, 9.275], [9.948, 6.637, 5.805], [6.011, 10.142, 7.739], [7.526, 5.428, 6.111], [3.922, 7.466, 9.987], [5.747, 3.474, 6.513], [6.917, 9.52, 12.212], [4.978, 2.168, 7.052], [8.793, 6.196, 12.422], [0.314, 4.326, 11.918], [4.911, 2.234, 8.696], [9.001, 5.64, 6.66], [9.452, 8.993, 12.266], [5.216, 6.1, 6.473], [1.629, 1.094, 7.996], [0.87, 2.806, 11.869], [0.963, 3.523, 8.16], [5.258, 9.51, 11.811], [9.338, 7.221, 9.399], [6.342, 4.013, 12.678], [2.794, 0.8, 12.074], [8.254, 9.332, 11.23], [4.124, 6.336, 11.188], [4.997, 8.18, 12.883], [2.336, 2.38, 12.445], [6.573, 4.87, 8.566], [2.074, 9.091, 7.651], [7.944, 3.595, 12.92], [5.642, 0.583, 10.944], [8.606, 0.316, 10.621], [5.578, 2.88, 13.506], [9.012, 2.737, 13.801], [6.244, 4.941, 6.959], [4.938, 7.596, 7.001], [1.471, 7.997, 8.646], [6.199, 8.6, 7.273], [1.042, 6.544, 6.122], [1.518, 5.007, 5.838], [0.704, 3.779, 6.558], [0.37, 6.044, 18.905], [5.898, 5.035, 15.818], [5.56, 6.462, 22.539], [9.06, 3.938, 22.349], [5.316, 9.338, 16.937], [7.31, 5.346, 22.831], [7.306, 9.225, 24.285], [7.719, 3.018, 16.909], [5.56, 3.937, 22.347], [1.815, 7.49, 19.17], [2.06, 6.461, 22.54], [0.098, 5.916, 16.864], [3.809, 5.347, 22.831], [0.308, 0.099, 22.817], [7.313, 6.786, 24.351], [7.48, 5.077, 20.657], [9.059, 1.218, 22.531], [9.591, 3.655, 14.954], [5.497, 5.253, 18.923], [5.535, 10.478, 18.553], [2.192, 4.964, 18.714], [3.807, 9.226, 24.289], [3.81, 6.786, 24.354], [7.22, 8.018, 20.423], [5.557, 9.189, 22.335], [3.808, 3.972, 24.3], [9.06, 6.464, 22.529], [3.808, 1.53, 24.346], [9.06, 9.192, 22.333], [5.56, 7.936, 23.922], [3.732, 6.467, 19.049], [3.783, 10.396, 20.729], [2.06, 9.187, 22.335], [8.742, 4.594, 16.573], [9.044, 3.489, 20.267], [7.264, 10.479, 20.693], [7.214, 2.68, 19.788], [0.309, 5.346, 22.83], [9.06, 7.934, 23.916], [0.31, 3.973, 24.302], [0.309, 1.53, 24.348], [3.929, 2.742, 19.884], [2.06, 7.935, 23.922], [2.059, 1.213, 22.53], [0.619, 2.179, 17.516], [5.518, 9.275, 20.194], [9.06, 2.68, 23.929], [5.559, 2.679, 23.927], [6.275, 0.234, 15.933], [10.268, 10.452, 13.529], [7.308, 3.972, 24.303], [5.486, 7.821, 18.483], [2.058, 3.937, 22.346], [3.761, 5.192, 20.753], [0.491, 6.72, 13.752], [3.808, 0.097, 22.815], [0.305, 6.785, 24.351], [5.559, 1.214, 22.533], [7.13, 6.51, 19.158], [8.84, 9.365, 20.029], [7.309, 1.53, 24.35], [2.176, 9.255, 20.217], [0.262, 9.958, 20.695], [7.836, 6.289, 17.354], [0.284, 5.052, 20.7], [0.308, 9.225, 24.288], [2.278, 3.731, 20.271], [7.309, 0.1, 22.816], [0.917, 0.268, 15.158], [3.901, 7.939, 20.39], [5.569, 3.756, 20.255], [2.059, 2.679, 23.925], [9.284, 0.976, 19.08], [4.152, 0.056, 12.769], [9.424, 7.232, 13.736], [0.977, 8.388, 16.692], [0.583, 2.518, 20.181], [3.826, 6.191, 14.086], [9.495, 8.851, 14.681], [7.337, 1.18, 17.954], [3.464, 9.859, 16.582], [9.458, 7.476, 19.182], [9.159, 7.996, 16.77], [3.662, 6.437, 16.823], [9.378, 4.451, 18.601], [1.93, 9.523, 15.818], [2.364, 8.526, 14.586], [5.846, 7.743, 15.691], [0.5, 1.285, 18.828], [6.235, 0.926, 13.909], [8.141, 9.462, 18.014], [1.775, 6.55, 15.518], [8.71, 6.42, 15.016], [1.459, 10.467, 12.426], [1.72, 0.053, 18.676], [4.95, 6.294, 15.593]]}, "run_times": ["melt and quench of 2 cells with the learned potential PET-MAD, 64 runs (168 atoms): 2,280 to 5,525 s each on 4 vCPUs (AMD EPYC, Intel Xeon).", "r²SCAN relaxation, 128 runs (168 atoms): 89 to 735 s each on 16 vCPUs (AMD EPYC, Intel Xeon).", "HSE06 single point, 4 runs (168 atoms): 454 to 712 s each on 16 vCPUs (AMD EPYC)."]}